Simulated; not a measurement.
{"formula": "V4MoAl", "space_group": "P4/mmm", "property": "Bader charges", "method": {"name": "r²SCAN, with Bader's analysis of the density", "program": "our DFT code", "known_error": "In our tests on over 100 crystals, our DFT code's and VASP's mean charges of an element differed by 0.01 e in the median, and by about 0.3 e at most, in perchlorates, where our DFT code's match a calculation with all the electrons."}, "notes": ["Sites are numbered by element in the order of the structure's list, and are given only where an element's atoms differ by 0.05 e or more.", "A Bader charge is not an oxidation state: in a salt it's usually smaller, and in an alloy it also counts how the atoms share the space.", "Our own script averages the atoms' charges, and gives any maximum of the density on a bond between two like atoms of a non-metal or metalloid to those atoms.", "Electrons between the atoms, as in an electride, count as an atom's unless the density has a maximum there.", "The remaining notes are on the crystal's structure and ground state.", "r²SCAN can give a metal moments that are too large, or that the real one lacks, and can choose the wrong order.", "r²SCAN's large moments on V made several metals' volumes over 5% too large in our tests."], "structure": {"cell": {"a": 3.07, "c": 9.075}, "sites": [["V", "2g", 0, 0, 0.323], ["V", "2h", 0.5, 0.5, 0.1676], ["Mo", "1a", 0, 0, 0], ["Al", "1d", 0.5, 0.5, 0.5]], "relaxed_in": "r²SCAN", "starting_structure": "a calculated one from the Open Quantum Materials Database"}, "values": {"mean_charges_e": {"V": 0.25, "Mo": -0.71, "Al": -0.28}, "charges_of_unlike_sites_e": {"V1": 0.11, "V2": 0.38}, "mean_basin_volumes_Å3": {"V": 12.9, "Mo": 18.1, "Al": 15.8}}, "ground_state": {"method": "r²SCAN", "program": "our DFT code", "energy_above_hull_meV_per_atom": 54, "magnetic_order": "antiferromagnetic"}, "run_times": {"this_property": ["Our DFT code, r²SCAN single point with Bader charges (12 atoms, 512 k-points, spin-polarised): 24 s on 16 vCPUs (AMD EPYC)."]}}